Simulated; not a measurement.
{"formula": "Ba2Cu2Cm2Ti2O11", "space_group": "P4/mmm", "property": "magnetic ground state among collinear orders", "method": {"name": "r²SCAN", "program": "dft", "known_error": "On compounds of Ce, Yb and the actinides in our tests, it told rightly whether a magnet has a net moment or is an antiferromagnet in 29 of 41, and gave moments to 30 of 43 that have no magnetic order."}, "notes": ["The moments are spins alone, and a site's is that within a sphere whose radius is about 0.4 of its atom's shortest bond.", "A label such as Cm1 counts that element's sites, in the structure's order.", "The values with spin–orbit coupling rest on a further run, with no atom moved and the spins started along c. All the others leave it out.", "Nearly all the compounds of Cm from which the hull is built are copies of like elements' compounds, so a missing competing phase is likelier than usual.", "r²SCAN binds monovalent Cu in oxides too weakly against divalent Cu and the metal, by about 0.1 eV for each Cu atom in our test against measurement. So it makes Cu₂O unstable against CuO and Cu, though the real one is stable.", "The ground state's band edges weren't searched for again with spin–orbit coupling, so its gap with that may be too wide. The ground state's two gaps alone don't show whether spin–orbit coupling has inverted the bands.", "With spin–orbit coupling a gap in r²SCAN is usually too narrow, unless the bands are inverted, so it needn't be nearer the real one than the gap without."], "caution": "Some of these results are doubtful; see the notes after them.", "values": {"magnetic_order": "antiferromagnetic", "kind_of_order_is_decided_in_this_method": true, "net_moment_μB_per_formula_unit": 0.0, "site_moments_μB": {"Cu": [0.5, -0.5], "Cm1": [6.66, -6.66], "Cm2": [6.49, -6.49]}, "with_spin_orbit": {"sizes_of_spin_moments_μB": {"Cu": 0.49, "Cm": {"from": 6.29, "to": 6.49}}}, "without_it_on_the_same_k_points": {"sizes_of_spin_moments_μB": {"Cu": 0.5, "Cm": {"from": 6.49, "to": 6.66}}}, "list_of_orders": [{"order": "the ground state's order (spins opposed in half of the Cm2–Cu pairs at 3.22 Å, all of the Cu–Cu pairs at 3.34 Å, all at 3.90 Å, all of the Cm1–Cm1 pairs at 3.90 Å and none at 5.52 Å)", "energy_meV_per_magnetic_atom": -35}, {"order": "spins opposed in half of the Cm2–Cu pairs at 3.22 Å, none of the Cu–Cu pairs at 3.34 Å, all at 3.90 Å, all of the Cm1–Cm1 pairs at 3.90 Å and none at 5.52 Å", "energy_meV_per_magnetic_atom": -33}, {"order": "spins opposed in half of the Cm1–Cm1 pairs at 3.90 Å and all at 5.52 Å (no moment on Cu)", "energy_meV_per_magnetic_atom": -1.4}, {"order": "parallel spins (0.1 μB on Cu)", "energy_meV_per_magnetic_atom": 0}]}, "structure": {"cell": {"a": 3.9, "c": 15.814}, "sites": [["Ba", "2g", 0, 0, 0.2667], ["Cu", "2h", 0.5, 0.5, 0.3945], ["Cm", "1a", 0, 0, 0], ["Cm", "1b", 0, 0, 0.5], ["Ti", "2h", 0.5, 0.5, 0.1262], ["O", "1c", 0.5, 0.5, 0], ["O", "2h", 0.5, 0.5, 0.2429], ["O", "4i", 0, 0.5, 0.1131], ["O", "4i", 0, 0.5, 0.4044]], "relaxed_in": "r²SCAN", "starting_structure": "a guess, made by putting other elements into another crystal's structure, with its cell estimated from like compounds, by learned potentials and a fit to DFT's volumes"}, "ground_state": {"method": "r²SCAN", "program": "dft", "energy_above_hull_meV_per_atom": 13}, "notes_on_the_results": {"notes": ["By their coarse meshes of k-points, the list's energies can be several meV off.", "Spins are opposed in half of the Cm2–Cu pairs at 3.22 Å and in all of the Cu–Cu pairs at 3.34 Å. The pairs that O bridges at over 140° are Cu–O–Cu at 3.90 Å (171°), all opposed; and Cm–O–Cm at 5.52 Å (180°), all parallel.", "This is the lowest state found from 11 collinear starts. The list's distances and energies, per Cu or Cm atom, are from rougher runs with fewer k-points, on the structure relaxed from parallel spins. With the full k-points, and relaxed only where that promised a gain, this state lies 36 meV per Cu or Cm atom below parallel spins. Relaxing this order promised next to no gain, so its structure is the one to which the parallel start relaxed. The list leaves out further states, from 0.0 up. In the list, the states at −33, −1.4 and 0 are metals.", "Without a U, the gap in r²SCAN of a compound with moments on an open d shell can be several times too narrow."]}}